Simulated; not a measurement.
{"formula": "SrHfO3", "space_group": "I4/mcm", "property": "point defect", "of": {"defect": "Ce on Sr's site"}, "method": {"name": "r²SCAN supercell at one k-point, searched from several starting structures in PBEsol, corrected for its size, and set against HSE06's band edges", "program": "VASP 6.6.1, with our DFT code for the band edges and the permittivity, and pydefect 0.10.1 for the correction", "known_error": "Levels of a 4f shell weren't checked against measurement, but in r²SCAN Eu's lay 1.1 and 2.9 eV nearer the valence band, in two crystals, than an empirical model of spectra puts them; formation energies were 0.5 eV off for Schottky and Frenkel pairs, nearly all in halides, and a like calculation of neutral oxygen vacancies was 0.8 eV off."}, "notes": ["Charges from +2 to −4 were calculated, in a supercell of 60 atoms whose images lie 10.0 Å apart. There, at one mean-value k-point, away from Γ, VASP relaxed 30 defect structures with PBEsol, and then, with r²SCAN, the best at each charge that the defect held. A relaxation stops, often at its first step in the second functional, once it is predicted to gain under 4 meV more in the first or 8 meV in the second, and that gain is counted. One that runs out of steps may have up to 50 meV left. The size correction (after Kumagai and Oba) uses a static permittivity of 26 to 38 by axis.", "Where Ce has a partly filled d or f shell, its levels are less sure, since r²SCAN misplaces such a shell. Spin–orbit coupling is left out, though it is strong in the f shell of Ce.", "The remaining notes are on the crystal's structure and ground state.", "A real form can lie above another if it is made at high pressure or temperature. DFT can also misrank two forms, as r²SCAN puts rutile above anatase, and hcp Co above bcc.", "The gap in r²SCAN is typically 20 to 30% too narrow, by our tests.", "With spin–orbit coupling a gap in r²SCAN is usually too narrow, so it needn't be nearer the real one than the gap without."], "caution": "Some of these results are doubtful; see the notes after them.", "values": {"host_band_gap_eV": 5.72, "stable_charges": [2, 1, 0], "transition_levels": [{"charges": "+2/+1", "above_valence_band_eV": 2.26, "below_conduction_band_eV": 3.47}, {"charges": "+1/0", "above_valence_band_eV": 5.28, "below_conduction_band_eV": 0.45}], "formation_energy_with_fermi_level_at_valence_band_top_eV": {"+2": -6.52, "+1": -4.26, "0": 1.02, "-2": 13.4, "-3": 18.89}, "formation_energy_with_fermi_level_in_mid_gap_eV": -1.4, "growth_for_these_energies": {"favours_the_defect": "most", "chemical_potentials_from_elements_at_0_K_eV": {"Ce": -0.27, "Sr": -0.46}, "in_equilibrium_with": ["solid Ce₂O₃ from the Materials Project", "solid Hf₆O (structure by analogy)", "solid Ce₂Hf₂O₇ (structure by analogy)"]}, "unpaired_electrons": {"+2": 0, "+1": 1, "0": 2}, "capture_of_a_carrier": {"charge_before": 2, "captures": "electron", "zero_phonon_line_eV": 3.47, "relaxation_energy_eV": 0.89, "mean_phonon_energy_meV": 63, "huang_rhys_factor": null, "classical_barrier_to_nonradiative_capture_eV": 1.88, "emission_peak_if_radiative_eV": 2.58, "emission_width_at_300_K_eV": 0.61}}, "structure": {"cell": {"a": 5.742, "c": 8.295}, "sites": [["Sr", "4b", 0, 0.5, 0.25], ["Hf", "4c", 0, 0, 0], ["O", "4a", 0, 0, 0.25], ["O", "8h", 0.1958, 0.6958, 0]], "relaxed_in": "r²SCAN", "starting_structure": "a calculated one from the Materials Project"}, "ground_state": {"method": "r²SCAN", "program": "our DFT code", "energy_above_hull_meV_per_atom": 7, "magnetic_order": "none"}, "notes_on_the_results": {"notes": ["The perfect crystal gains by a distortion that a defect or a carrier set off in another calculation, so it is probably unstable at 0 K, and these numbers are for the undistorted form.", "Aligned by the mean electrostatic potential, HSE06's valence-band top lies 0.71 eV below r²SCAN's, and its conduction-band bottom 0.36 eV above r²SCAN's, whose gap is 4.66 eV with the supercell's settings. These values leave out spin–orbit coupling, which narrows the ground state's gap by 0.12 eV. Unless it is said below, a deep level stays put while those edges move, so its depth changes by that edge's shift.", "No negative state was found to be stable in the gap (though the crossing (0/−1) lies only 0.06 eV inside the conduction band).", "At a charge of +2, it has 6 O at 2.33 to 2.47 Å, where Sr had 8 O at 2.61 to 2.87 Å (of which 2 O are now 3.18 to 3.30 Å away). At a charge of +1, with one unpaired electron and 98% of the atoms' spin on one Ce, it has 8 O at 2.51 to 2.86 Å, where Sr had 8 O at 2.61 to 2.87 Å. At a charge of 0, with two unpaired electrons and 76% of the atoms' spin on one Ce, it has 8 O at 2.58 to 2.85 Å, where Sr had 8 O at 2.61 to 2.87 Å.", "At a charge of +2 the defect can capture an electron from the conduction-band bottom, which frees 3.47 eV. The atoms then move, by 5.3 amu^½ Å in mass-weighted distance, and give 0.89 eV to phonons, so the emission peaks at 2.58 eV. Of that relaxation, 0.40 eV is the correction for the cell's size, mostly for the ions' polarisation beyond it. The motion and its forces are only those within the cell. By the forces that set off that motion, the phonons' mean energy is 63 meV, and so the Huang–Rhys factor is 14. That makes the band 0.56 eV wide at half its height in the cold, and 0.61 eV at 300 K. The two states' parabolas cross 1.9 eV up, which is the classical barrier to capture without light. Any error in HSE06's gap passes into these energies. Stiff modes rule the phonons' mean energy, and far softer ones the atoms' motion, so that Huang–Rhys factor can't be trusted. This isn't the light of a transition within Ce's own d or f shells, which wasn't calculated. In our tests in GaN, this method's emission peaks were 0.15 to 0.9 eV too low.", "These numbers aren't settled, and are only for information. With the Fermi level at the valence-band top, the formation energy came out at 6.80 eV at a charge of −1 and 25.53 eV at −4.", "O₂ is taken as no richer than at 1000 K and 1 bar, and all else is at 0 K. With the Fermi level less than 4.26 eV above the valence-band top its energy is below zero, so it would form until it had pushed the Fermi level back.", "Each charge's spin was chosen in PBEsol, at a k-point that splits degenerate levels, so a higher one may be the true one. Places off the site weren't searched at a charge of +2, and so small an ion may lie lower at one. Only the nearest neighbours are listed, so longer bonds may be left out. HSE06 often makes so wide a gap too narrow, by a few tenths of an eV or, in the widest, by over 2 eV, so levels may lie further from one edge or both than is given, and one just inside the true gap may be missed. The edges' error also passes into the formation energies of charged states, and of those with a shallow or localised carrier.", "The remaining notes are on the crystal's structure and ground state.", "The crystal lies 7 meV per atom above another structure of this formula, one from the Materials Project in space group Pnma."]}, "run_times": {"this_property": ["Our DFT code, HSE06 single point with band energies (10 atoms, 75 k-points, bands at 2 k-points): 29 s on 16 vCPUs (AMD EPYC).", "Our DFT code, r²SCAN single point with band energies (10 atoms, 5×5×5 k-mesh, bands at 4 k-points): 9 s on 4 vCPUs (AMD EPYC).", "Our DFT code, r²SCAN DFPT Γ-point phonons, permittivity and Born charges with their ground state (10 atoms, 75 k-points, further k-points of its own for the field's response): 50 s on 4 vCPUs (Intel Xeon 6975P-C).", "pydefect, finite-size charge corrections, 32 runs: 2 to 4 s each on 4 vCPUs, summing to 75 s.", "Its runs, timed or not, include those on the perfect crystal, and any on an element, but not those behind its hull of competing phases."]}}